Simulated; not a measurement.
{"formula": "ZrW2", "space_group": "Fd-3m", "property": "optical response and colour of a metal", "method": {"name": "r²SCAN", "program": "dft", "known_error": "In our tests on 21 metals, its reflectance near 633 nm missed the measured one by 4 percentage points in the median, but by 19 to 28 in copper, TiN and AuAl₂, and in an earlier test by 38 in VN."}, "notes": ["The spectrum is that of independent particles, without local fields or spin–orbit coupling. The free electrons' damping isn't calculated, but taken as 0.1 eV. The transitions between bands are smeared by 0.1 eV, and their lifetimes, which would smooth peaks and dips, are left out.", "A reflectance is a flat surface's at normal incidence, and the colour is that of its mirror reflection in daylight. They and ε are means over polarisations. The film is free-standing and has that mean ε, and the sunlight is AM1.5G. The sphere is far smaller than the wavelength, and a value for a range is a mean over photon energy.", "The lowest plasmon is taken as the first energy at which ε₁ rises through zero with an ε₂ under 2, or under 5 if that zero is sharp. The strongest peak of energy loss can lie far higher. Over 8 eV ε₁ often grazes zero, so the plasmon can be many eV wide, and another zero could have counted. Its energy hasn't been tested against measurement."], "caution": "The crystal's structure or ground state is in some doubt; see the notes after the results.", "structure": {"origin_choice": 2, "cell": {"a": 7.632}, "sites": [["Zr", "8a", 0.125, 0.125, 0.125], ["W", "16d", 0.5, 0.5, 0.5]], "relaxed_in": "r²SCAN", "starting_structure": "a measured one from the Crystallography Open Database"}, "values": {"unscreened_plasma_energy_of_free_electrons_eV": 4.57, "lowest_plasmon_eV": 10.54, "interband_onset_eV": null, "reflectance_percent": {"450 nm": 60, "550 nm": 60, "633 nm": 58, "650 nm": 58}, "permittivity_at_633_nm": {"ε1": 9.8, "ε2": 33}, "interband_ε2": {"0.5 eV": 19, "0.75 eV": 24, "1 eV": 30, "1.25 eV": 32, "1.5 eV": 33, "2 eV": 33, "3 eV": 20, "5 eV": 12}, "colour_CIELAB": {"L*": 82, "a*": -1, "b*": 0, "C*": 1}, "sunlight_absorbed_by_an_opaque_piece_percent": 41, "daylight_through_a_10_nm_film_percent": 12, "absorption_of_a_small_sphere_in_water_um2_per_um3": {"400 to 700 nm": 9.6, "700 to 1350 nm": 3.3}, "mean_interband_ε2_from_800_to_2500_nm": 28}, "ground_state": {"method": "r²SCAN", "program": "dft", "energy_above_hull_meV_per_atom": 0, "magnetic_order": "none"}, "notes_on_the_results": {"notes": ["The mean ε₁ first rises through zero at 0.68 eV, but with an ε₂ of 28 that is too damped to count as a plasmon. The lowest zero that is sharp, or has little loss, is the plasmon at 10.54 eV.", "Up to 8 eV, the mean ε₂ of the transitions between bands has local peaks of 35 at 1.4 eV and 14 at 5.7 eV. It is already over 1 at 0.3 eV, the lowest energy that is looked at, so no onset is given. A clear window, in which it stays under 1 just above the plasmon, is looked for only where the plasmon lies under 5 eV.", "The absorption of a small sphere of it in water has no strong, clear peak between 0.5 and 5 eV, but rises to 45 μm² per μm³ by 5 eV. The sphere's plasmon needs ε₁ near −3.5 and a small ε₂.", "The remaining notes are on the crystal's structure and ground state.", "Learned potentials relaxed some other structures of this formula and put them higher, and DFT didn't calculate them, so one may still be lower."]}, "run_times": {"this_property": ["r²SCAN single point with independent-particle optics (6 atoms, 8×8×8 k-mesh, 63 empty bands): 61 s on 4 vCPUs (AMD EPYC)."]}}